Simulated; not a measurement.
{"conductor": "W2N (fcc metal with ordered N in half of its octahedral holes)", "space_group": "I4_1/amd (141)", "shape": "a free-standing wire along [110]", "atoms_in_the_bare_cut's_repeat": "W8N4", "nominal_diameter_nm_at_r²SCAN's_lattice": 0.55, "series": ["The wires of W2N (fcc metal with ordered N in half of its octahedral holes) along [110]"], "about": "The ballistic conductance counts the channels that are open along the current, with the atoms at rest. It's the most that this perfect periodic structure could pass, with ideal contacts, and isn't a resistivity: a real line conducts far less once it's longer than a mean free path, and roughness can scatter its surface's states most.", "method": "Plane-wave PAW DFT in VASP, in r²SCAN, PBEsol, RPBE and PBEsol+SOC, at 450 eV, with the datasets N and W_sv, about 11 Å of vacuum and no dipole correction. The structure is r²SCAN's, and in PBEsol and RPBE it's scaled evenly to that method's own bulk volume, without being relaxed again. PBEsol+SOC adds spin–orbit coupling to PBEsol's converged potential from a run with no spin, without further self-consistency. The self-consistent run, which gives the work function, has a Gaussian smearing of 0.06 eV, and k-points that span 60 Å or more. In its fixed potential we took the bands and their slopes at 44 k-points in r²SCAN, on a mesh that is 4 times as fine near the Fermi level. Our own script then continued each level linearly across its cell of that mesh, found the chemical potential at 300 K, and averaged the number of open channels over the electrons' energies. The bulk's values are calculated likewise, along the same direction. The nominal diameter and cross-section are those of a cylinder that holds the conductor's atoms at the bulk's mean volume for an atom. The excess energy is at 0 K, over as much of the bulk crystal as its atoms make. 1 fΩ m² is 10⁻¹⁵ Ω m², and one quantum is 77.5 µS.", "structure_found_by": "Of the round cuts of about this diameter through the crystal, we took the one that breaks the fewest bonds for its girth and keeps near the formula, by a count of bonds and not by DFT. It keeps r²SCAN's bulk lattice along its axis, in the shortest repeat. PBEsol relaxed all its atoms, both as cut and from a shaken start with no symmetry. The shaken one ended no lower, to within 5 meV, so r²SCAN then relaxed the other. Longer repeats and other packings weren't searched, so it needn't be the lowest form, and a real wire might reconstruct or break up. r²SCAN's relaxation has 0.1 eV of smearing, and k-points that span 80 Å or more. With those it also tried a start with parallel moments and one with mixed signs. The cell is 0.021 eV lower with moments, so it was relaxed again with them, and the other methods start from those. Each method's final run also started from larger moments, whose state is taken, with no further relaxation, if it's over 3 meV lower. r²SCAN was also searched again with its final run's settings, from parallel and mixed moments, and the lowest settled state is taken if it's over 3 meV lower, in that method alone and with no further relaxation. Another magnetic order may be lower still.", "tests": "Our sums gave free electrons' exact conductance within 1% in one, two and three dimensions, but they can miscount at a node or a small gap, usually upwards, unless the mesh there is very fine. Several metals' bulk conductances are within about 1% of those that a second code, our DFT code, gave by another method, and CoSi's and CuAl2's within 3%. A finer mesh moved most tested bulks' by at most about 1%. In six wires, of Cu, Ru, Mo, NiAl, CoSi and NbAs, a cutoff of 600 eV, 5 Å more vacuum or denser k-points in the self-consistent run moved r²SCAN's conductance by at most 1.3%, its excess energy by 0.2% and its work function by 0.09 eV (2%). Two other settings matter more. ", "lab_check": "The conductance hasn't been checked against measurements. The work functions missed our check, on 24 clean faces of ten elements, in films of 1.5 nm or more, against Derry, Kern and Worth's recommended values (as arXiv:1902.07811 quotes them). On average r²SCAN's were 0.28 eV (5.9%) off, PBEsol's 0.20 eV (4.2%) and RPBE's 0.41 eV (8.7%), mostly too low, where our mark was 5%. Their changes between faces were 38 to 43% off, against a mark of 35%, though about 89% had the right sign.", "doubts": ["Some of these results are doubtful; see the notes after them."], "results": {"r²SCAN": {"ballistic_conductance_along": {"[110]": {"in_quanta_of_2e2_over_h": 0.0909, "per_area_of_the_cross_section_per_fOhm_m2": 0.0295, "the_bulk's_per_fOhm_m2": 0.869, "over_the_bulk's": 0.034, "quanta_with_the_chemical_potential_shifted_by_eV": {"-0.2": 1.1, "-0.1": 0.459, "+0.1": 0.824, "+0.2": 0.698}, "conductivity_over_the_bulk's_if_all_states_had_one_lifetime": 0.0053}}, "gap_eV": 0.15, "density_of_states_at_the_chemical_potential_per_eV_and_atom_of_the_conductor": 0.0971, "the_bulk's_density_of_states": 0.504, "work_function_eV": 4.11, "excess_energy_eV_per_atom": 1.497, "excess_energy_per_nominal_surface_J_m2": 2.74, "moments_in_the_atoms'_spheres_muB": {"least": -0.19, "most": 0.15, "sum": 0.06}}, "PBEsol": {"lengths_scaled_by": 0.9955, "ballistic_conductance_along": {"[110]": {"in_quanta_of_2e2_over_h": 0.504, "per_area_of_the_cross_section_per_fOhm_m2": 0.165, "the_bulk's_per_fOhm_m2": 0.907, "over_the_bulk's": 0.182, "quanta_with_the_chemical_potential_shifted_by_eV": {"-0.2": 0.797, "-0.1": 0.879, "+0.1": 1.24, "+0.2": 0.713}, "percent_in_the_up_spin": 45, "conductivity_over_the_bulk's_if_all_states_had_one_lifetime": 0.0273}}, "density_of_states_at_the_chemical_potential_per_eV_and_atom_of_the_conductor": 0.614, "the_bulk's_density_of_states": 0.529, "work_function_eV": 4.19, "excess_energy_eV_per_atom": 1.611, "excess_energy_per_nominal_surface_J_m2": 2.97, "moments_in_the_atoms'_spheres_muB": {"least": 0.0, "most": 0.06, "sum": 0.09}}, "RPBE": {"lengths_scaled_by": 1.0084, "ballistic_conductance_along": {"[110]": {"in_quanta_of_2e2_over_h": 0.36, "per_area_of_the_cross_section_per_fOhm_m2": 0.115, "the_bulk's_per_fOhm_m2": 0.873, "over_the_bulk's": 0.132, "quanta_with_the_chemical_potential_shifted_by_eV": {"-0.2": 0.821, "-0.1": 0.761, "+0.1": 1.0, "+0.2": 0.666}, "percent_in_the_up_spin": 34, "conductivity_over_the_bulk's_if_all_states_had_one_lifetime": 0.0217}}, "gap_eV": 0.05, "density_of_states_at_the_chemical_potential_per_eV_and_atom_of_the_conductor": 0.492, "the_bulk's_density_of_states": 0.553, "work_function_eV": 4.0, "excess_energy_eV_per_atom": 1.264, "excess_energy_per_nominal_surface_J_m2": 2.27, "moments_in_the_atoms'_spheres_muB": {"least": -0.04, "most": 0.12, "sum": 0.07}}, "PBEsol+SOC": {"lengths_scaled_by": 0.9955, "ballistic_conductance_along": {"[110]": {"in_quanta_of_2e2_over_h": 0.916, "per_area_of_the_cross_section_per_fOhm_m2": 0.3, "the_bulk's_per_fOhm_m2": 0.882, "over_the_bulk's": 0.34, "quanta_with_the_chemical_potential_shifted_by_eV": {"-0.2": 1.13, "-0.1": 1.02, "+0.1": 1.17, "+0.2": 0.456}, "conductivity_over_the_bulk's_if_all_states_had_one_lifetime": 0.0849}}, "density_of_states_at_the_chemical_potential_per_eV_and_atom_of_the_conductor": 0.862, "the_bulk's_density_of_states": 0.569}}, "agreement_on_the_conductance_per_area": {"[110]": {"range_across_methods_as_percent_of_their_mean": 178, "it_is": "below the bulk's in every method"}}, "inside_the_wire": {"about": "In r²SCAN.", "a_bond_joins_atoms_of_the_ideal_cut_within_A": 2.53, "percent_of_the_bulk's_bonds_lost": 38, "mean_change_in_a_bond's_length_percent": -1.8, "widest_distance_across_between_nuclei_A": 4.9, "percent_of_atoms_that_lost_a_bond": 83}, "structure_in_r²SCAN": {"repeat_A": [[6.0761, 0.0, 0.0]], "currents'_directions": {"[110]": [1.0, 0.0, 0.0]}, "atoms_A": [["N", 0.379, 3.336, 7.067], ["W", 4.304, 5.361, 6.768], ["W", 1.521, 5.188, 6.834], ["W", 2.869, 3.689, 8.522], ["W", 1.971, 2.357, 6.446], ["W", -0.315, 4.361, 8.669], ["W", 4.531, 2.743, 6.717], ["N", 1.483, 5.029, 8.94], ["W", 2.993, 3.988, 4.942], ["N", 4.569, 2.869, 8.948], ["W", -0.018, 4.121, 5.085], ["N", 4.575, 5.259, 4.72]], "their_moments_muB": [0.01, 0.03, 0.1, -0.13, -0.05, -0.08, -0.03, 0.0, -0.02, 0.01, 0.19, 0.0]}, "notes_on_the_results": {"doubts": ["An atom moved by 0.7 Å from the ideal cut, so this has partly rebuilt itself, and may no longer have the named faces or the crystal's packing.", "It has moments in r²SCAN, unlike the bulk in these runs. r²SCAN tends to overestimate a metal's moments, so they may be too large or spurious.", "The methods differ by over half on the largest moment, which is part of their spread.", "Its moments gain only 21 meV, on few k-points, and weren't checked on denser ones, which removed some such gains in other wires.", "PBEsol's state has some spin, which PBEsol+SOC leaves out, so their difference needn't have the size, or even the sign, of spin–orbit coupling's own effect.", "In r²SCAN and RPBE it has a gap, so only thermal carriers conduct, and their number is very unsure, as these functionals usually underestimate gaps. The work function is then counted from within that gap.", "In PBEsol the conductance changes by over half within 0.1 eV of the chemical potential, so a small error in the levels would move it much."]}, "run_times": ["r²SCAN relaxation of a bulk crystal, in VASP, 2 runs (6 atoms): 112 to 322 s each on 16 vCPUs (AMD EPYC).", "r²SCAN bands of a bulk crystal, in VASP (6 atoms): 611 s on 32 vCPUs (AMD EPYC).", "PBEsol relaxation of a bulk crystal, in VASP, 2 runs (6 atoms): 56 to 221 s each on 16 vCPUs (AMD EPYC).", "PBEsol bands of a bulk crystal, in VASP (6 atoms): 318 s on 32 vCPUs (AMD EPYC).", "RPBE relaxation of a bulk crystal, in VASP, 2 runs (6 atoms): 102 to 159 s each on 16 vCPUs (AMD EPYC).", "RPBE bands of a bulk crystal, in VASP (6 atoms): 230 s on 32 vCPUs (AMD EPYC).", "PBEsol bands with spin–orbit coupling of a bulk crystal, in VASP (6 atoms): 969 s on 32 vCPUs (AMD EPYC).", "PBEsol relaxation of a wire, in VASP, which ended unfinished, 2 runs (12 atoms): 583 to 623 s each on 32 vCPUs (AMD EPYC, Intel Xeon).", "PBEsol relaxation of a wire, in VASP, 2 runs (12 atoms): 115 to 157 s each on 32 vCPUs (AMD EPYC).", "r²SCAN relaxation of a wire, in VASP, 2 runs (12 atoms): 402 to 532 s each on 32 vCPUs (AMD EPYC).", "r²SCAN single point of a wire, in VASP, 5 runs (12 atoms): 155 to 1,475 s each on 32 vCPUs (AMD EPYC, Intel Xeon).", "r²SCAN bands of a wire, in VASP (12 atoms): 1,107 s on 32 vCPUs (Intel Xeon).", "r²SCAN single point of a bulk crystal, in VASP (6 atoms): 415 s on 16 vCPUs (AMD EPYC).", "PBEsol bands of a wire, in VASP (12 atoms): 639 s on 32 vCPUs (AMD EPYC).", "PBEsol single point of a wire, in VASP (12 atoms): 91 s on 32 vCPUs (AMD EPYC).", "PBEsol single point of a bulk crystal, in VASP (6 atoms): 128 s on 16 vCPUs (AMD EPYC).", "RPBE bands of a wire, in VASP (12 atoms): 687 s on 32 vCPUs (Intel Xeon).", "RPBE single point of a wire, in VASP (12 atoms): 95 s on 32 vCPUs (AMD EPYC).", "RPBE single point of a bulk crystal, in VASP (6 atoms): 180 s on 16 vCPUs (AMD EPYC).", "PBEsol bands with spin–orbit coupling of a wire, in VASP (12 atoms): 1,168 s on 32 vCPUs (AMD EPYC)."]}